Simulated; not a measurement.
{"title": "BH₃(g) + H* → BH₂* + H₂(g), at a surface Si atom that is rebonded to a step on H-covered Si(001)-2×1 with rebonded SB steps", "sort": "exchange with a surface group", "process": "epitaxy on Si from the vapour, or its doping, pretreatment or contamination", "equation": "BH₃(g) + H* → BH₂* + H₂(g)", "surface": "H-covered Si(001)-2×1 with rebonded SB steps: a strip of the top layer, three dimers long, that repeats every eight surface spacings. The steps cross its dimer rows, and the lower terrace's first atoms are bonded to their edges. Each dangling bond bears H. The site is a surface Si atom that is rebonded to a step. In the equation, * marks a group on the surface.", "molecules": ["borane"], "series": [{"series": "exchange with a surface group, as the face changes (reaction: BH₃(g) + H* → BH₂* + H₂(g); crystal: Si; cover of the other sites: H)", "what_changes": "the face", "here": "(001)-2×1 with rebonded SB steps, at a surface Si atom that is rebonded to a step"}, {"series": "exchange with a surface group, as the reaction changes (crystal: Si; face: (001)-2×1 with rebonded SB steps; cover of the other sites: H; at a surface Si atom that is rebonded to a step)", "what_changes": "the reaction", "here": "BH₃(g) + H* → BH₂* + H₂(g)"}], "method": {"slab": "The slab has 7 atomic layers, and was built at the bulk's r²SCAN+rVV10 lattice constants. Its lowest two layers are held, as is the underside's ending of H. The top's reconstruction and cover were chosen, and weren't tested against others. For this record DFT relaxed all but the 128 held atoms of the slab's 296 (Si₂₀₄H₉₂), in a periodic cell of 15.37 by 30.75 Å at 90° (4.73 nm²) that is 27.5 Å high.", "dft": "Plane-wave PAW DFT in our DFT code, with a cutoff of 510 eV (around which the plane waves fade out), the single k-point (0.25, 0.25), Gaussian smearing of 0.02 eV and a dipole correction. Each gas is one molecule in a box, at the same cutoff. Structures were converged on r²SCAN+rVV10's own forces, to 0.03 eV/Å unless a doubt says otherwise, by our optimiser, in which a learned potential only chooses the next point. Each energy is then a single point with a search for lower electronic states, magnetic ones included. The values in HSE06-D3(BJ), rev-vdW-DF2, RPBE and ωB97M-V are such single points on r²SCAN+rVV10's structures, and not those methods' own minima or saddles. RPBE has no dispersion term, so can put a state that dispersion binds, as it does a large adsorbed molecule, far too high.", "search": "Paths were searched with the potential PET-MAD (PET-MAD-S 1.6, learned from r²SCAN without spin), with D3(BJ) added. From 1 choice of reacting atoms it relaxed 126 poses with the bonds half made, tried to climb from 20 of them to saddles, and drove the bonds from 26 other starts, and found 1 path. One of the lowest paths was then tried in DFT. Each saddle has a negative curvature in DFT, and was followed down on both sides. A lower path, or another reaction altogether, may exist. Any barrier between the gas and the path's start wasn't searched for in DFT.", "clusters": "A value “on a cluster” is the slab's in ωB97M-V, plus the named method's less ωB97M-V's on H19BSi10, which is cut from each structure around the reacting atoms, with H on its 14 cut bonds. A gas is its own cluster. Those runs are our DFT code's, all-electron and scalar-relativistic, with the functionals in x2c-TZVPPall with added diffuse functions, and with no counterpoise correction. CCSD(T) is on restricted Hartree–Fock orbitals, with a frozen core and frozen natural orbitals, in x2c-TZVPPall, and MP2 adds the step to x2c-QZVPPall with diffuse functions, without extrapolating. Whatever the cluster leaves out, such as most of a molecule's binding by dispersion, stays the hybrid's. As a test of the cut, the change from r²SCAN+rVV10 to ωB97M-V in the reaction energy differs by 0.04 eV between cluster and slab, or 5% of that value.", "zero_point_terms": "They are harmonic, from the vibrations of 9 atoms at and around the reacting bonds, with all the others held. Each is for r²SCAN+rVV10's own states, and needn't suit a method whose value is between others.", "warnings": "The optimiser's points go through the program's interface for dynamics, which can warn of a trajectory's energy whenever the search jumps to an unrelated structure. A real change of electronic state at a given structure shows against its single point, and is then listed as a doubt."}, "known_errors": ["This sort of step hasn't been checked against measurements. Where 17 of our saddles' energies from the gas were set against experiments, mostly for small molecules on silicon and metals, r²SCAN+rVV10 was off by 0.38 eV on average (70% of their mean size), and too low in 16. On the same structures the error was 0.30 eV (55%) in rev-vdW-DF2, 0.28 eV (51%) in RPBE.", "In 94 random steps of this kind, a second search with two to four times the tries found a path more than 0.1 eV lower, or one with no barrier, in 6, where barriers averaged 1.0 eV. Six slower ones hadn't ended, and neither search can find a mechanism that wasn't among its routes.", "On our structures, mostly of non-metals, VASP's single points repeated 133 of r²SCAN+rVV10's barriers to 0.008 eV on average (1% of their mean size), and 159 reaction energies to 0.012 eV (1%). A finer k-mesh moved such values by under 0.01 eV on average (under 1%), and by 0.17 eV at most.", "Energies are electronic ones, extrapolated to no smearing, with no zero-point, thermal or entropy terms and no spin–orbit coupling. They hold for this slab and coverage, and the slab's size wasn't varied for this case."], "doubts": ["Some of these results are doubtful; see the notes after them."], "reacting_bonds": {"site_and_mechanism": "the two bonds swap partners", "bonds_to_form": ["B297–Si23", "H298–H295"], "bonds_to_break": ["B297–H298", "Si23–H295"]}, "outcome": "One saddle was found on the path.", "values": [{"quantity": "barrier, for a later part of the step", "definition": "The energy of the saddle less that of the adsorbed complex. The path itself starts 0.30 eV above the latter, and no barrier between those two was calculated.", "eV": {"r²SCAN+rVV10": 0.69, "CCSD(T) on a cluster": 0.58, "HSE06-D3(BJ)": 0.73, "rev-vdW-DF2": 0.61, "RPBE": 0.58, "ωB97M-V": 0.65}, "agreement": "The slab's 4 methods with dispersion span 0.12 eV, or 17% of r²SCAN+rVV10's value.", "zero_point_term_to_add_eV": {"r²SCAN+rVV10": -0.14}}, {"quantity": "saddle's energy from the gas, for a later part of the step", "definition": "The energy of the saddle less that of the reactants apart. It's negative where the saddle lies below the gas's level.", "eV": {"r²SCAN+rVV10": -0.15, "CCSD(T) on a cluster": -0.01, "HSE06-D3(BJ)": -0.17, "rev-vdW-DF2": -0.18, "RPBE": 0.09, "ωB97M-V": 0.0}, "agreement": "The slab's 4 methods with dispersion span 0.18 eV, or 120% of r²SCAN+rVV10's value. RPBE, without dispersion, has the opposite sign to r²SCAN+rVV10.", "zero_point_term_to_add_eV": {"r²SCAN+rVV10": -0.01}}, {"quantity": "reverse barrier, for a part of the step", "definition": "The energy of the saddle less that of the path's end.", "eV": {"r²SCAN+rVV10": 0.65, "CCSD(T) on a cluster": 0.58, "HSE06-D3(BJ)": 0.7, "rev-vdW-DF2": 0.66, "RPBE": 0.57, "ωB97M-V": 0.61}, "agreement": "The slab's 4 methods with dispersion span 0.09 eV, or 14% of r²SCAN+rVV10's value.", "zero_point_term_to_add_eV": {"r²SCAN+rVV10": 0.02}}, {"quantity": "adsorption energy", "definition": "The energy of the adsorbed complex less that of the reactants apart. It's negative where the gas binds. In that state Si23–B297 formed already, though none of the step's bonds has parted. Only places near the reacting sites were searched.", "eV": {"r²SCAN+rVV10": -0.84, "CCSD(T) on a cluster": -0.59, "HSE06-D3(BJ)": -0.9, "rev-vdW-DF2": -0.8, "RPBE": -0.49, "ωB97M-V": -0.65}, "agreement": "The slab's 4 methods with dispersion agree on the sign, and span 0.25 eV, or 30% of r²SCAN+rVV10's value. RPBE, without dispersion, has the same sign as r²SCAN+rVV10.", "zero_point_term_to_add_eV": {"r²SCAN+rVV10": 0.12}}, {"quantity": "reaction energy", "definition": "The energy of the products apart less that of the reactants apart. It's negative where the step releases energy. The surface after was relaxed from this path's end, and may not be in its lowest form.", "eV": {"r²SCAN+rVV10": -0.75, "CCSD(T) on a cluster": -0.54, "HSE06-D3(BJ)": -0.79, "rev-vdW-DF2": -0.79, "RPBE": -0.49, "ωB97M-V": -0.54}, "agreement": "The slab's 4 methods with dispersion agree on the sign, and span 0.25 eV, or 33% of r²SCAN+rVV10's value. RPBE, without dispersion, has the same sign as r²SCAN+rVV10.", "zero_point_term_to_add_eV": {"r²SCAN+rVV10": -0.08}}, {"quantity": "reaction energy before anything leaves", "definition": "The energy of the path's end less that of the reactants apart.", "eV": {"r²SCAN+rVV10": -0.79, "CCSD(T) on a cluster": -0.59, "HSE06-D3(BJ)": -0.87, "rev-vdW-DF2": -0.85, "RPBE": -0.48, "ωB97M-V": -0.62}, "agreement": "The slab's 4 methods with dispersion agree on the sign, and span 0.25 eV, or 32% of r²SCAN+rVV10's value. RPBE, without dispersion, has the same sign as r²SCAN+rVV10.", "zero_point_term_to_add_eV": {"r²SCAN+rVV10": -0.03}}, {"quantity": "desorption energy of what leaves", "definition": "The energy of the products apart less that of the path's end. It includes the surface's relaxation afterwards, and no barrier to it was searched for.", "eV": {"r²SCAN+rVV10": 0.04, "CCSD(T) on a cluster": 0.06, "HSE06-D3(BJ)": 0.08, "rev-vdW-DF2": 0.06, "RPBE": -0.01, "ωB97M-V": 0.07}, "agreement": "The slab's 4 methods with dispersion agree on the sign, and span 0.04 eV.", "zero_point_term_to_add_eV": {"r²SCAN+rVV10": -0.05}}], "notes": ["No rate is given, since the barrier or the vibrations that were calculated don't support one."], "states": {"about": "All of these are r²SCAN+rVV10's, unless a key names another method. An atom's number is its place in the cell, and a bonded neighbour is any atom within about 1.3 times the sum of the covalent radii, which at a saddle can be a mere contact. Energies count from the surface before the step, with any arriving gas far away. An imaginary wavenumber is from DFT's curvature along a direction that the optimiser's model gave, so its size is a lower limit. Stiff vibrations are the harmonic ones above 1300 cm⁻¹, of the atoms around the reacting bonds alone. Bader's charges are left out where their basins were doubtful, and on a slab with covalent bonds between like atoms, where their signs can mislead. Löwdin's are on another scale, and are too positive by the electrons that their orbitals miss, as their mean shows. A slab's gap and edges are those of the whole thin slab at its k-points, surface states and underside included, so they aren't the material's own. Those points omit Γ, so they can overstate even the slab's gap, and serve only to compare states. Where a molecule has no bound empty level, its LUMO is a state of its box. The dipole is the whole cell's, and is positive where its positive end is on top.", "in_order": [{"state": "the surface before the step", "is": "a minimum", "lengths_Å": {"Si23–H295": 1.49}, "stiff_vibrations_per_cm": [2156], "bonded_neighbours_Å": {"Si23": "H295 1.49, Si55 2.38, Si54 2.40, Si27 2.50", "H295": "Si23 1.49"}, "loewdin_charges_e": {"Si23": 0.17, "H295": -0.04, "mean of all atoms": 0.04}, "gap_eV": {"r²SCAN+rVV10": 1.42, "HSE06-D3(BJ)": 1.85}, "band_edges_from_the_vacuum_eV": {"r²SCAN+rVV10": {"highest_filled": -5.29, "lowest_empty": -3.87}, "HSE06-D3(BJ)": {"highest_filled": -5.52, "lowest_empty": -3.67}}, "dipole_e_Å": 0.47}, {"state": "the arriving gas", "is": "a molecule of BH₃", "lengths_Å": {"B297–H298": 1.19}, "stiff_vibrations_per_cm": [2560, 2691, 2692], "bonded_neighbours_Å": {"B297": "H299 1.19, H300 1.19, H298 1.19", "H298": "B297 1.19"}, "loewdin_charges_e": {"B297": 0.02, "H298": 0.06, "mean of all atoms": 0.05}, "homo_lumo_gap_eV": {"r²SCAN+rVV10": 6.27, "HSE06-D3(BJ)": 7.17}}, {"state": "the adsorbed complex", "is": "a minimum off the path, the lowest that was found with the gas whole, which may lie at another site", "energy_eV": -0.84, "lengths_Å": {"B297–H298": 1.2, "B297–H295": 1.3, "B297–Si23": 2.24}, "stiff_vibrations_per_cm": [1562, 1936, 2417, 2531, 2615], "bonded_neighbours_Å": {"Si23": "H295 1.64, B297 2.24, Si55 2.37, Si54 2.38, Si27 2.56", "H295": "B297 1.30, Si23 1.64", "B297": "H299 1.20, H298 1.20, H300 1.22, H295 1.30, Si23 2.24", "H298": "B297 1.20"}, "loewdin_charges_e": {"Si23": 0.41, "H295": 0.12, "B297": -0.49, "H298": 0.07, "mean of all atoms": 0.04}, "gap_eV": {"r²SCAN+rVV10": 1.42, "HSE06-D3(BJ)": 1.85}, "dipole_e_Å": 0.3, "other_bonds_since_the_reactants": "H295–B297 formed"}, {"state": "the path's start", "is": "a minimum", "energy_eV": -0.54, "lengths_Å": {"B297–Si23": 2.05, "H298–H295": 0.92, "B297–H298": 1.32, "Si23–H295": 2.22}, "other_bonds_since_the_reactants": "H295–B297 formed"}, {"state": "the saddle", "is": "a saddle", "energy_eV": -0.15, "lengths_Å": {"B297–Si23": 1.97, "H298–H295": 0.75, "B297–H298": 2.17, "Si23–H295": 2.95}, "angles_deg": {"H298–B297–Si23": 115, "H295–Si23–B297": 44, "B297–H298–H295": 70, "Si23–H295–H298": 131}, "imaginary_wavenumber_per_cm": 245, "stiff_vibrations_per_cm": [2567, 2656, 4232], "bonded_neighbours_Å": {"Si23": "B297 1.97, Si55 2.38, Si54 2.39, Si27 2.56", "H295": "H298 0.75", "B297": "H299 1.19, H300 1.19, Si23 1.97", "H298": "H295 0.75"}, "loewdin_charges_e": {"Si23": 0.22, "H295": 0.07, "B297": -0.29, "H298": 0.1, "mean of all atoms": 0.04}, "gap_eV": {"r²SCAN+rVV10": 1.42, "HSE06-D3(BJ)": 1.86}, "dipole_e_Å": 0.5}, {"state": "the path's end", "is": "a minimum", "energy_eV": -0.79, "lengths_Å": {"B297–Si23": 1.94, "H298–H295": 0.74, "B297–H298": 3.94, "Si23–H295": 3.17}, "stiff_vibrations_per_cm": [2466, 2544, 4388], "bonded_neighbours_Å": {"Si23": "B297 1.94, Si54 2.34, Si55 2.34", "H295": "H298 0.74", "B297": "H299 1.20, H300 1.21, Si23 1.94, Si27 2.09", "H298": "H295 0.74"}, "loewdin_charges_e": {"Si23": 0.46, "H295": 0.04, "B297": -0.71, "H298": 0.03, "mean of all atoms": 0.04}, "gap_eV": {"r²SCAN+rVV10": 1.38, "HSE06-D3(BJ)": 1.81}, "dipole_e_Å": 0.3, "other_bonds_since_the_reactants": "Si27–B297 formed, and Si23–Si27 parted"}, {"state": "the surface after the step", "is": "a minimum", "lengths_Å": {"B297–Si23": 1.94}, "stiff_vibrations_per_cm": [2466, 2548], "bonded_neighbours_Å": {"Si23": "B297 1.94, Si54 2.34, Si55 2.34", "B297": "H299 1.20, H300 1.21, Si23 1.94, Si27 2.09"}, "loewdin_charges_e": {"Si23": 0.46, "B297": -0.7, "mean of all atoms": 0.04}, "gap_eV": {"r²SCAN+rVV10": 1.36, "HSE06-D3(BJ)": 1.8}, "band_edges_from_the_vacuum_eV": {"r²SCAN+rVV10": {"highest_filled": -5.34, "lowest_empty": -3.98}, "HSE06-D3(BJ)": {"highest_filled": -5.58, "lowest_empty": -3.78}}, "dipole_e_Å": 0.29, "other_bonds_since_the_reactants": "Si27–B297 formed, and Si23–Si27 parted"}, {"state": "the leaving gas", "is": "a molecule of H₂", "lengths_Å": {"H298–H295": 0.74}, "stiff_vibrations_per_cm": [4431], "bonded_neighbours_Å": {"H295": "H298 0.74", "H298": "H295 0.74"}, "loewdin_charges_e": {"H295": 0.04, "H298": 0.04, "mean of all atoms": 0.04}, "homo_lumo_gap_eV": {"r²SCAN+rVV10": 10.91, "HSE06-D3(BJ)": 11.49}}]}, "structures": {"about": "Positions in Å of the reacting groups and the atoms that hold them, with the vacuum along +z. The slab is periodic in its plane, so two bonded atoms may be printed a cell apart. The minima and saddles are r²SCAN+rVV10's.", "the path's start": "Si23 7.71 10.63 13.78; Si27 7.75 13.13 13.56; Si54 5.77 9.88 12.56; Si55 9.60 9.85 12.53; H295 7.72 8.98 15.26; B297 7.72 10.17 15.77; H298 7.72 8.92 16.18; H299 6.68 10.49 16.25; H300 8.77 10.49 16.24", "the saddle": "Si23 7.71 10.58 13.74; Si27 7.75 13.14 13.56; Si54 5.76 9.87 12.56; Si55 9.62 9.85 12.52; H295 7.80 8.73 16.03; B297 7.76 10.75 15.70; H298 7.81 8.86 16.77; H299 6.75 10.95 16.30; H300 8.82 10.96 16.22", "the path's end": "Si23 7.68 10.33 13.63; Si27 7.74 13.35 13.70; Si54 5.71 9.78 12.51; Si55 9.65 9.76 12.49; H295 7.71 8.71 16.35; B297 7.74 11.71 15.00; H298 7.69 7.97 16.24; H299 6.72 11.83 15.64; H300 8.79 11.77 15.58"}, "notes_on_the_results": {"doubts": ["At the path's start Si23–H295 parted already. No saddle was located for that, and one may lie higher.", "By the path's end, Si23–Si27 parted too. The equation doesn't show that, and the energies include it."]}, "run_times": ["relaxations with the learned potential PET-MAD and D3(BJ) (296 atoms): 41 s on 8 vCPUs (AMD EPYC).", "search for the step's paths with the learned potential PET-MAD and D3(BJ) (300 atoms): 16,081 s on 16 vCPUs (AMD EPYC).", "r²SCAN+rVV10 relaxation in our DFT code, with the learned potential PET-MAD choosing the steps, 4 runs (296 to 300 atoms): 206 to 600 s each on 16 vCPUs (AMD EPYC).", "a run of our DFT code that needed more memory, 9 runs (296 to 300 atoms): 124 to 695 s each on 16 vCPUs (AMD EPYC, Intel Xeon).", "r²SCAN+rVV10 single point in our DFT code, with a search for lower electronic states, 7 runs (296 to 300 atoms): 185 to 336 s each on 32 vCPUs (AMD EPYC, Intel Xeon).", "r²SCAN+rVV10 relaxation of a molecule in our DFT code, with the learned potential PET-MAD choosing the steps, 2 runs (2 to 4 atoms): 18 to 32 s each on 8 vCPUs (AMD EPYC).", "r²SCAN+rVV10 single point of a molecule in our DFT code, with a search for lower electronic states, 2 runs (2 to 4 atoms): 20 to 30 s each on 8 vCPUs (AMD EPYC).", "r²SCAN+rVV10 search for saddles and their ends in our DFT code, with the learned potential PET-MAD choosing the steps (300 atoms): 2,410 s on 16 vCPUs (AMD EPYC).", "rev-vdW-DF2 single point of a molecule in our DFT code, with a search for lower electronic states, 2 runs (2 to 4 atoms): 9 to 17 s each on 8 vCPUs (AMD EPYC, Intel Xeon).", "RPBE single point of a molecule in our DFT code, with a search for lower electronic states, 2 runs (2 to 4 atoms): 6 to 9 s each on 8 vCPUs (AMD EPYC).", "HSE06-D3(BJ) single point of a molecule in our DFT code, with a search for lower electronic states, 2 runs (2 to 4 atoms): 12 to 21 s each on 8 vCPUs (AMD EPYC, Intel Xeon).", "ωB97M-V single point of a molecule in our DFT code, with a search for lower electronic states, 2 runs (2 to 4 atoms): 25 to 55 s each on 8 vCPUs (AMD EPYC).", "rev-vdW-DF2 single point in our DFT code, with a search for lower electronic states (296 atoms): 146 s on 32 vCPUs (AMD EPYC).", "RPBE single point in our DFT code, with a search for lower electronic states (296 atoms): 172 s on 16 vCPUs (AMD EPYC).", "HSE06-D3(BJ) single point in our DFT code, with a search for lower electronic states (296 atoms): 45 s on one H200.", "ωB97M-V single point in our DFT code, with a search for lower electronic states (296 atoms): 269 s on one H200.", "rev-vdW-DF2 single points on 4 structures in our DFT code, with a search for lower electronic states (300 atoms): 897 s on 32 vCPUs (AMD EPYC).", "RPBE single points on 4 structures in our DFT code, with a search for lower electronic states (300 atoms): 1,548 s on 16 vCPUs (AMD EPYC).", "HSE06-D3(BJ) single points on 4 structures in our DFT code, with a search for lower electronic states (300 atoms): 192 s on one H200.", "ωB97M-V single points on 4 structures in our DFT code, with a search for lower electronic states (300 atoms): 1,037 s on one H200.", "r²SCAN+rVV10 force constants by finite differences in our DFT code, 5 runs (296 to 300 atoms): 1,034 to 2,711 s each on 16 vCPUs (AMD EPYC).", "r²SCAN+rVV10 force constants by finite differences in our DFT code, 2 runs (2 to 4 atoms): 36 to 39 s each on 8 vCPUs (AMD EPYC).", "single points of a molecule or a capped cluster in HSE06-D3(BJ), ωB97M-V, r²SCAN+rVV10, in a triple-zeta basis, in our DFT code, 7 runs (2 to 30 atoms): 3 to 63 s each on 8 vCPUs (AMD EPYC).", "CCSD(T) of a molecule or a capped cluster in a triple-zeta basis, with MP2 in a quadruple-zeta one, in our DFT code, 5 runs (26 to 30 atoms): 213 to 387 s each on 32 vCPUs (AMD EPYC, Intel Xeon).", "CCSD(T) of a molecule or a capped cluster in a triple-zeta basis, with MP2 in a quadruple-zeta one, in our DFT code, 2 runs (2 to 4 atoms): 4 s each on 8 vCPUs (AMD EPYC)."]}